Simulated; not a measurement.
{"formula": "AgBr", "space_group": "Fm-3m", "property": "relaxed structure and ground state", "method": {"name": "r²SCAN0", "program": "dft", "in_general": "The crystal is relaxed with density functional theory in a plane-wave PAW code, using r²SCAN0, a hybrid of r²SCAN with a quarter of exact exchange, with spin. DFT starts from a learned potential's guess (PET-MAD or PET-OMat) where that lies near the starting structure, and from the starting structure too where the guess goes far. A few collinear magnetic orders are tried wherever a moment survives, and the relaxation keeps the starting symmetry unless such an order lowers it. All this is at 0 K, for perfectly ordered crystals, without zero-point energy, spin–orbit coupling, a Hubbard U or long-range dispersion forces. Here r²SCAN relaxes each crystal first and searches its magnetic orders. r²SCAN0 then relaxes it again on a coarser k-mesh, and its energy is corrected to the usual mesh by the change that r²SCAN shows between the two. In HSE06, where we tested it, that leaves an error of about 2 meV per atom in an insulator, and up to 20 in a metal. Where both functionals give a crystal no moments and a gap of over 0.15 eV, and r²SCAN shows that the coarser mesh displaces its structure, that is corrected in the same way."}, "structure": {"cell": {"a": 5.799}, "sites": [["Ag", "4a", 0, 0, 0], ["Br", "4b", 0.5, 0.5, 0.5]], "relaxed_in": "r²SCAN0", "starting_structure": "a measured one from the Crystallography Open Database", "before_relaxation": {"space_group": "Fm-3m", "cell": {"a": 5.772}, "sites": [["Ag", "4a", 0, 0, 0], ["Br", "4b", 0.5, 0.5, 0.5]]}}, "values": {"volume_Å3_per_atom": 24.37, "density_g_per_cm3": 6.4, "formation_energy_eV_per_atom": -0.604, "band_gap_eV": 3.11, "least_direct_gap_eV": 4.84, "magnetic_order": "none"}, "measured": ["Measured at an unlisted temperature: a = 5.772 Å (Hull and Keen, Physical Review B, 1999; COD 9011682). The relaxed volume is 1.4% larger."], "notes_on_the_results": {"notes": ["Relaxed AgBr: space group Fm-3m, 2 atoms in the primitive cell, 24.37 Å³ per atom, 6.40 g/cm³", "Neighbours: Ag has 6 Br at 2.90 Å [AgBr₆ octahedron]. Br has 6 Ag at 2.90 Å.", "Formation energy: −0.604 eV per atom, from fcc Ag (space group Fm-3m) and solid Br₂ (space group Cmce).", "Magnetism: no moments. No lower state with moments came from a search in r²SCAN.", "r²SCAN had relaxed the crystal to 24.20 Å³ per atom.", "Band gap (r²SCAN0): 3.11 eV, indirect, from L to Γ. The least direct gap is 4.84 eV, at Γ. On this structure r²SCAN's gap is 1.29 eV, and its least direct gap is 3.18 eV."]}, "run_times": {"this_calculation": ["r²SCAN single point, 7 runs: from 1 s (2 atoms, 128 k-points, light settings) to 2 s (2 atoms, 9×9×9 k-mesh) on 4 vCPUs, summing to 10 s.", "r²SCAN relaxation (2 atoms, 6×6×6 k-mesh, 4 steps): 4 s on 4 vCPUs (Intel Xeon 6975P-C).", "r²SCAN0 relaxation (2 atoms, 5×5×5 k-mesh, 3 steps): 26 s on 16 vCPUs (Intel Xeon).", "r²SCAN single point with band energies, 3 runs (2 atoms, 6×6×6 k-mesh): from 1 s (bands at 5 k-points) to 2 s (bands at 8 k-points) on 4 vCPUs (Intel Xeon), summing to 5 s.", "r²SCAN0 single point with band energies (2 atoms, 7×7×7 k-mesh, bands at 2 k-points): 38 s on 16 vCPUs (Intel Xeon).", "Together these used 18 vCPU-minutes."]}}